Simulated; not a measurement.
{"formula": "AgCu2TeO6", "space_group": "C2/c", "property": "lattice thermal conductivity", "of": {"temperature_K": 300}, "method": {"name": "harmonic phonons by finite displacements in r²SCAN", "program": "Our DFT code for the forces and phonopy 4.13 for the interpolation, with our own scripts for the force constants and sums", "known_error": "In our tests of r²SCAN, 11 of 136 crystals with a measured structure had an imaginary mode, and in 7 crystals whose lowest mode was at 20i to 73i cm⁻¹, VASP's lay within 9 cm⁻¹ of it."}, "notes": ["Wavevectors q are in the reciprocal axes of the conventional cell.", "The values leave out spin–orbit coupling.", "The remaining notes are on the crystal's structure and ground state.", "r²SCAN binds monovalent Cu in oxides too weakly against divalent Cu and the metal, by about 0.1 eV for each Cu atom in our test against measurement. So it makes Cu₂O unstable against CuO and Cu, though the real one is stable.", "r²SCAN can choose the wrong magnetic order, or give one to a crystal that really has none."], "caution": "Some of these results are doubtful; see the notes after them.", "structure": {"cell": {"a": 10.416, "b": 8.236, "c": 6.772, "beta": 110.6}, "sites": [["Ag", "4e", 0, 0.1222, 0.25], ["Cu", "8f", 0.1872, 0.45, 0.1132], ["Te", "4e", 0, 0.7339, 0.25], ["O", "8f", 0.0323, 0.3081, 0.0446], ["O", "8f", 0.1201, 0.0882, 0.7378], ["O", "8f", 0.1596, 0.4129, 0.823]], "relaxed_in": "r²SCAN", "starting_structure": "a calculated one from the Alexandria database"}, "values": {"conductivity_W_per_m_K": null}, "ground_state": {"method": "r²SCAN", "program": "our DFT code", "energy_above_hull_meV_per_atom": 94, "magnetic_order": "antiferromagnetic"}, "notes_on_the_results": {"notes": ["No conductivity was calculated, since the Boltzmann equation needs every phonon to be real.", "There are imaginary modes at 4 of the 6 wavevectors that were calculated. The lowest calculated mode is 18i cm⁻¹ at q = (1/2, 1/2, 0). It has 91% of its kinetic energy on Ag. Ag moves furthest. So the crystal would probably distort at 0 K, unless zero-point motion prevents it. Heat can make such a structure stable, which harmonic phonons can't show.", "The remaining notes are on the crystal's structure and ground state.", "Without a U, the gap in r²SCAN of a compound with moments on an open d shell can be several times too narrow."]}, "run_times": {"this_property": ["Our DFT code, r²SCAN single point, 142 runs (spin-polarised): from 50 s (40 atoms, 120 k-points) to 10 min (80 atoms, 60 k-points) on 16 vCPUs, summing to 10 h.", "Our DFT code, PBEsol+U single point, 4 runs (40 atoms, spin-polarised): from 17 s (24 k-points) to 64 s (72 k-points) on 16 vCPUs (Intel Xeon), summing to 2.7 min.", "Our DFT code, PBEsol+U search for the lowest filling of the orbitals (40 atoms, 6 k-points, spin-polarised, light settings): 39 s on 4 vCPUs (Intel Xeon).", "Our DFT code, PBEsol+U relaxation (40 atoms, 36 k-points, spin-polarised, 7 steps): 71 s on 16 vCPUs (Intel Xeon).", "Our DFT code, PBEsol+U single point with band energies, 3 runs (40 atoms, 72 k-points, spin-polarised): from 76 s (bands at 20 k-points) to 3.1 min (bands at 104 k-points) on 16 vCPUs (Intel Xeon), summing to 5.9 min.", "Our DFT code, PBEsol+U DFPT permittivity and Born charges with their ground state (40 atoms, 72 k-points, further k-points of its own for the field's response, spin-polarised): 11 min on 16 vCPUs (Intel Xeon).", "phonopy, phonon spectrum and thermal properties from given force constants (20 atoms): 7 s on 4 vCPUs (AMD EPYC).", "phonopy, phonon density of states from given force constants (20 atoms): 3 s on 4 vCPUs (AMD EPYC).", "Together these used 169 vCPU-hours."]}}